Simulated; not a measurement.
{"material": "CuAu(101) on Mo₂C(101) (ζ-Fe₂N structure)", "family": "metal films on conducting carbides and nitrides", "design": {"metal": "CuAu(101)", "substrate": "Mo2C(101)"}, "interface": "CuAu(101) on Mo₂C(101) (ζ-Fe₂N structure)", "metal_structure": "L1₀", "model": "A clean film on a clean face, at 0 K. It is strained to a common cell with at least six of its atoms to a layer, and never to a smaller one or a multiple of that, even where the two lattices match, so it usually meets the face at many different sites. The work of adhesion is the work to part them, or twice the metal's surface energy if that is less. The contact angle follows from it by the Young–Dupré equation.", "method": "r²SCAN+rVV10 with PAW, in the DFT code. The learned potential PET-MAD searched for the face's reconstruction and the film's placing, and DFT relaxed the lowest that it found, with the ceramic's lower half held and the film's outer layers rigid. There is no dipole correction. The search had left different reconstructions on the slab's top and its underside, and the film was laid on each. The first is the top's, and the second is the underside's, copied to the top. The work is counted from the more stable interface, which is the first, to the lower of the two bare slabs and of the two free films. The structures, the distances and the work before the sides relax are that interface's. The ceramic's surface energy is that of a slab with the lower of those two reconstructions on both sides, by r²SCAN+rVV10, with its own PAW datasets and a smooth cutoff centred on 450 eV. Each material's crystal, the ceramic's surface energy and the metal's were calculated once beforehand, and aren't among this design's timed runs. The crystals are from the DFT code, and a surface energy whose method isn't given above is from the DFT code.", "check_against_measurements": {"summary": "The work of adhesion was compared with published wetting, mostly read at second hand (Samsonov 1980, Xiao 1996, Nicholas 1998, Frage 2002, and others). Nearly all is of liquid drops, whose works were divided by 0.78, the median ratio of the liquids' measured tensions to the calculated surface energies. Only six pairs on these crystals were scored, too few for a verdict. Changes between Ag, Cu, Co and Ni on TiN were 0.89 J/m² off, against 1.68 for predicting none. The one change of substrate was 2.7 J/m² off, against a single doubtful angle for Co on ZrN, so the least change is supported only for a change of metal. On TiN and TiC, Ag, Cu, Co and Sn came out 0.5 to 1.2 J/m² too high. Pairs that reacted in the laboratory or were disputed were left out, though some are allowed here, such as Co on TiC. The angle was not scored, and the height is unchecked. Those six are all on the rock salt structure. Two that were found later, Cu on Mo₂C and Ag on Ti₂SnC, were missed by 0.1 and 0.2 J/m². The second was calculated to wet fully, so its value is just twice silver's surface energy. The other structures are unchecked, as are films of Sb, Bi and compounds.", "properties": {"work of adhesion": {"bar": "missed, with an error in a change of 1.30 J/m² where at most 0.45 was allowed, on 4 independent changes where 8 were needed", "least_change_taken_as_resolved": "1.5 J/m²"}}}, "warnings": ["The film is perfectly ordered, and none of its elements is let gather at a face. Its contact angle is only formal."], "caution": "Some of these results are doubtful; see the notes after them.", "work_of_adhesion_J_per_m2": null, "work_to_part_J_per_m2": 2.76, "work_to_part_before_sides_relax_J_per_m2": 3.94, "work_to_part_by_PET_MAD_J_per_m2": null, "given_back_as_sides_relax_J_per_m2": null, "contact_angle_degrees": null, "metal_surface_energy_J_per_m2": 1.41, "ceramic_surface_energy_mean_of_both_faces_J_per_m2": 3.02, "first_layer_above_highest_ceramic_atom_angstrom": 1.93, "first_layer_to_nearest_ceramic_atom": {"Au–Mo": {"least_angstrom": 2.73, "mean_angstrom": 2.87, "film_atoms": 7, "film_atoms_near_the_least": 7, "near_means_within_angstrom": 0.35}, "Au–C": {"least_angstrom": 2.31, "mean_angstrom": 3.11, "film_atoms": 7, "film_atoms_near_the_least": 1, "near_means_within_angstrom": 0.35}, "Cu–Mo": {"least_angstrom": 2.52, "mean_angstrom": 2.62, "film_atoms": 7, "film_atoms_near_the_least": 7, "near_means_within_angstrom": 0.35}, "Cu–C": {"least_angstrom": 2.02, "mean_angstrom": 2.6, "film_atoms": 7, "film_atoms_near_the_least": 4, "near_means_within_angstrom": 0.35}}, "in_the_top_angstrom_of_a_cell_of_the_bare_face": "2 C and 4 Mo, for the reconstruction under the film", "area_angstrom2": 84.8, "film_principal_strains": [-0.0121, -0.0499], "angle_as_laid_between_film_shortest_in_plane_bond_and_face_shortest_repeat_degrees": 34.9, "k_mesh": [3, 3, 1], "crystals": ["Mo₂C is indexed in Pbcn, with a = 4.718 Å, b = 6.040 Å, c = 5.197 Å, as DFT relaxed it. It started from the Materials Project's entry mp-1552, which PET-MAD relaxed first.", "CuAu is indexed in P4/mmm, with a = 2.845 Å, c = 3.533 Å, as DFT relaxed it. It started from the Crystallography Open Database's entry 9004223, which PET-MAD relaxed first."], "structure_relaxed_by_PET_MAD": {"cell_angstrom": [[-7.02, 6.04, 0.0], [-7.02, -6.04, 0.0], [0.0, 0.0, 29.215]], "elements": ["Mo", "Mo", "Mo", "Mo", "C", "C", "C", "C", "Mo", "Mo", "Mo", "Mo", "Mo", "Mo", "Mo", "Mo", "C", "C", "C", "C", "Mo", "Mo", "Mo", "Mo", "Mo", "Mo", "Mo", "Mo", "C", "C", "C", "C", "Mo", "Mo", "Mo", "Mo", "Mo", "Mo", "Mo", "Mo", "C", "C", "C", "C", "Mo", "Mo", "Mo", "Mo", "Mo", "Mo", "Mo", "Mo", "C", "C", "C", "C", "Mo", "Mo", "Mo", "Mo", "Mo", "Mo", "Mo", "Mo", "C", "C", "C", "C", "Mo", "Mo", "Mo", "Mo", "Cu", "Cu", "Cu", "Cu", "Cu", "Cu", "Cu", "Au", "Au", "Au", "Au", "Au", "Au", "Au", "Cu", "Cu", "Cu", "Cu", "Cu", "Cu", "Cu", "Au", "Au", "Au", "Au", "Au", "Au", "Au", "Cu", "Cu", "Cu", "Cu", "Cu", "Cu", "Cu", "Au", "Au", "Au", "Au", "Au", "Au", "Au", "Cu", "Cu", "Cu", "Cu", "Cu", "Cu", "Cu", "Au", "Au", "Au", "Au", "Au", "Au", "Au"], "positions_angstrom": [[-6.094, 3.778, 5.5], [-6.094, -2.262, 5.5], [-6.236, 0.759, 5.655], [-6.236, -5.281, 5.655], [-1.283, 0.702, 5.688], [-8.303, 0.702, 5.688], [-4.729, 2.273, 5.515], [-4.729, -3.767, 5.515], [-3.352, 0.756, 6.053], [-10.371, 0.756, 6.053], [-10.419, -2.264, 6.266], [-3.399, -2.264, 6.266], [-8.244, -3.729, 7.119], [-8.244, 2.31, 7.119], [-8.212, -0.7, 7.238], [-1.192, -0.7, 7.238], [-11.745, -0.741, 5.513], [-4.725, -0.741, 5.513], [-6.771, 3.784, 7.381], [-6.771, -2.256, 7.381], [-12.323, -0.73, 7.677], [-5.303, -0.73, 7.677], [-5.309, 2.242, 7.677], [-5.309, -3.798, 7.677], [-10.127, -2.226, 8.815], [-3.107, -2.226, 8.815], [-3.076, 0.716, 8.804], [-10.096, 0.716, 8.804], [-5.149, 0.739, 9.147], [-12.168, 0.739, 9.147], [-8.659, -3.759, 9.147], [-8.659, 2.281, 9.147], [-7.227, -5.304, 9.407], [-7.227, 0.736, 9.407], [-7.194, -2.284, 9.443], [-7.194, 3.756, 9.443], [-5.02, 2.296, 10.581], [-5.007, -3.77, 10.609], [-12.003, -0.722, 10.619], [-4.972, -0.707, 10.639], [-7.06, -0.768, 10.903], [-7.081, 5.293, 10.881], [-10.589, -2.267, 10.879], [-3.57, -2.27, 10.921], [-9.129, -0.769, 11.178], [-2.133, -0.742, 11.178], [-9.136, -3.757, 11.185], [-9.156, 2.248, 11.171], [-6.969, 3.786, 12.355], [-6.959, -2.272, 12.428], [-6.919, 0.703, 12.417], [-6.94, -5.3, 12.377], [-1.992, 0.796, 12.684], [-8.987, 0.689, 12.665], [-5.484, 2.284, 12.619], [-5.476, -3.765, 12.669], [-4.061, 0.738, 12.872], [-11.062, 0.715, 12.874], [-10.999, -2.287, 12.915], [-3.964, -2.319, 12.968], [-8.766, -3.672, 14.09], [-8.822, 2.361, 13.93], [-8.858, -0.864, 14.12], [-1.904, -0.808, 14.02], [-10.919, -0.736, 14.419], [-3.925, -0.718, 14.376], [-7.292, -2.236, 14.619], [-7.467, 3.855, 14.568], [-12.949, -0.702, 14.559], [-5.894, -0.648, 14.623], [-6.062, 2.357, 14.575], [-6.048, -3.951, 14.626], [-13.098, 5.248, 17.166], [-8.646, 3.563, 16.318], [-19.196, 1.473, 16.86], [-14.302, 3.164, 16.67], [-10.481, 0.934, 15.554], [-14.905, 0.562, 16.01], [-17.968, 3.637, 15.542], [-16.235, 4.896, 17.032], [-11.561, 3.084, 16.746], [-14.794, 7.028, 16.23], [-16.654, 2.126, 17.049], [-12.565, 0.551, 17.089], [-17.396, -0.484, 16.627], [-13.121, -2.163, 17.051], [-15.02, 6.087, 19.111], [-10.943, 4.281, 19.143], [-21.113, 2.556, 19.194], [-16.016, 3.48, 19.255], [-11.927, 1.815, 19.272], [-17.01, 0.752, 19.222], [-13.064, -0.857, 19.317], [-13.498, 3.847, 19.238], [-9.472, 2.102, 18.386], [-12.489, 6.473, 19.295], [-14.518, 1.293, 19.058], [-17.562, 5.674, 19.265], [-15.488, -1.314, 18.712], [-18.512, 3.002, 19.201], [-12.712, 5.064, 21.499], [-8.7, 3.339, 21.499], [-18.728, 1.613, 21.499], [-13.714, 2.476, 21.499], [-16.723, 6.79, 21.499], [-14.717, -0.113, 21.499], [-17.726, 4.202, 21.499], [-15.218, 4.633, 21.499], [-11.207, 2.907, 21.499], [-14.216, 7.221, 21.499], [-16.221, 2.044, 21.499], [-12.21, 0.319, 21.499], [-17.224, -0.544, 21.499], [-20.233, 3.77, 21.499], [-14.29, 5.743, 23.715], [-10.278, 4.018, 23.715], [-20.306, 2.292, 23.715], [-15.292, 3.155, 23.715], [-11.281, 1.429, 23.715], [-16.295, 0.566, 23.715], [-19.304, 4.88, 23.715], [-12.785, 3.586, 23.715], [-15.794, 7.9, 23.715], [-11.783, 6.175, 23.715], [-13.788, 0.998, 23.715], [-16.797, 5.312, 23.715], [-14.791, -1.591, 23.715], [-17.8, 2.723, 23.715]]}, "structure_relaxed_by_DFT": {"cell_angstrom": [[-7.02, 6.04, 0.0], [-7.02, -6.04, 0.0], [0.0, 0.0, 29.215]], "elements": ["Mo", "Mo", "Mo", "Mo", "C", "C", "C", "C", "Mo", "Mo", "Mo", "Mo", "Mo", "Mo", "Mo", "Mo", "C", "C", "C", "C", "Mo", "Mo", "Mo", "Mo", "Mo", "Mo", "Mo", "Mo", "C", "C", "C", "C", "Mo", "Mo", "Mo", "Mo", "Mo", "Mo", "Mo", "Mo", "C", "C", "C", "C", "Mo", "Mo", "Mo", "Mo", "Mo", "Mo", "Mo", "Mo", "C", "C", "C", "C", "Mo", "Mo", "Mo", "Mo", "Mo", "Mo", "Mo", "Mo", "C", "C", "C", "C", "Mo", "Mo", "Mo", "Mo", "Cu", "Cu", "Cu", "Cu", "Cu", "Cu", "Cu", "Au", "Au", "Au", "Au", "Au", "Au", "Au", "Cu", "Cu", "Cu", "Cu", "Cu", "Cu", "Cu", "Au", "Au", "Au", "Au", "Au", "Au", "Au", "Cu", "Cu", "Cu", "Cu", "Cu", "Cu", "Cu", "Au", "Au", "Au", "Au", "Au", "Au", "Au", "Cu", "Cu", "Cu", "Cu", "Cu", "Cu", "Cu", "Au", "Au", "Au", "Au", "Au", "Au", "Au"], "positions_angstrom": [[-6.094, 3.778, 5.5], [-6.094, -2.262, 5.5], [-6.236, 0.759, 5.655], [-6.236, -5.281, 5.655], [-1.283, 0.702, 5.688], [-8.303, 0.702, 5.688], [-4.729, 2.273, 5.515], [-4.729, -3.767, 5.515], [-3.352, 0.756, 6.053], [-10.371, 0.756, 6.053], [-10.419, -2.264, 6.266], [-3.399, -2.264, 6.266], [-8.244, -3.729, 7.119], [-8.244, 2.31, 7.119], [-8.212, -0.7, 7.238], [-1.192, -0.7, 7.238], [-11.745, -0.741, 5.513], [-4.725, -0.741, 5.513], [-6.771, 3.784, 7.381], [-6.771, -2.256, 7.381], [-12.323, -0.73, 7.677], [-5.303, -0.73, 7.677], [-5.309, 2.242, 7.677], [-5.309, -3.798, 7.677], [-10.127, -2.226, 8.815], [-3.107, -2.226, 8.815], [-3.076, 0.716, 8.804], [-10.096, 0.716, 8.804], [-5.149, 0.739, 9.147], [-12.168, 0.739, 9.147], [-8.659, -3.759, 9.147], [-8.659, 2.281, 9.147], [-7.227, -5.304, 9.407], [-7.227, 0.736, 9.407], [-7.194, -2.284, 9.443], [-7.194, 3.756, 9.443], [-5.036, 2.306, 10.57], [-5.024, -3.746, 10.592], [-12.009, -0.718, 10.63], [-4.983, -0.716, 10.641], [-7.069, -0.759, 10.893], [-7.082, 5.297, 10.879], [-10.594, -2.272, 10.893], [-3.572, -2.268, 10.938], [-9.144, -0.753, 11.138], [-2.138, -0.728, 11.141], [-9.138, -3.771, 11.184], [-9.15, 2.247, 11.171], [-6.979, 3.779, 12.331], [-6.98, -2.289, 12.37], [-6.942, 0.704, 12.382], [-6.956, -5.314, 12.363], [-2.004, 0.778, 12.678], [-9.004, 0.687, 12.655], [-5.523, 2.273, 12.599], [-5.514, -3.776, 12.633], [-4.088, 0.709, 12.837], [-11.085, 0.707, 12.845], [-11.042, -2.316, 12.921], [-4.017, -2.329, 12.979], [-8.818, -3.665, 14.048], [-8.857, 2.384, 13.905], [-8.891, -0.847, 14.097], [-1.931, -0.815, 14.022], [-10.936, -0.721, 14.407], [-3.933, -0.684, 14.383], [-7.335, -2.252, 14.565], [-7.472, 3.848, 14.576], [-12.974, -0.707, 14.514], [-5.923, -0.682, 14.55], [-6.084, 2.354, 14.545], [-6.037, -3.883, 14.587], [-13.021, 5.286, 17.07], [-8.676, 3.534, 16.302], [-19.182, 1.53, 16.823], [-14.297, 3.238, 16.607], [-10.494, 0.95, 15.529], [-14.903, 0.614, 15.935], [-18.026, 3.642, 15.529], [-16.276, 4.913, 16.94], [-11.532, 3.105, 16.691], [-14.781, 7.021, 16.205], [-16.632, 2.151, 16.976], [-12.588, 0.573, 17.032], [-17.363, -0.466, 16.598], [-13.178, -2.129, 17.02], [-15.017, 6.089, 18.996], [-10.955, 4.318, 19.062], [-21.107, 2.563, 19.129], [-16.019, 3.521, 19.169], [-11.939, 1.851, 19.179], [-17.015, 0.771, 19.128], [-13.059, -0.823, 19.238], [-13.506, 3.887, 19.144], [-9.473, 2.123, 18.374], [-12.49, 6.498, 19.216], [-14.524, 1.327, 18.991], [-17.564, 5.708, 19.176], [-15.487, -1.311, 18.709], [-18.499, 3.027, 19.106], [-12.696, 5.078, 21.393], [-8.684, 3.352, 21.393], [-18.713, 1.627, 21.393], [-13.699, 2.49, 21.393], [-16.707, 6.804, 21.393], [-14.701, -0.099, 21.393], [-17.71, 4.215, 21.393], [-15.203, 4.647, 21.393], [-11.192, 2.921, 21.393], [-14.2, 7.235, 21.393], [-16.206, 2.058, 21.393], [-12.194, 0.332, 21.393], [-17.208, -0.53, 21.393], [-20.217, 3.784, 21.393], [-14.274, 5.757, 23.609], [-10.263, 4.031, 23.609], [-20.291, 2.306, 23.609], [-15.277, 3.168, 23.609], [-11.266, 1.443, 23.609], [-16.28, 0.58, 23.609], [-19.288, 4.894, 23.609], [-12.77, 3.6, 23.609], [-15.778, 7.914, 23.609], [-11.767, 6.188, 23.609], [-13.773, 1.011, 23.609], [-16.781, 5.326, 23.609], [-14.775, -1.577, 23.609], [-17.784, 2.737, 23.609]]}, "notes_on_the_results": {"warnings": ["The first layer has been pulled out of shape. For 1 of its 7 Cu, the nearest atom of the film's other layers is 3.66 Å away, against 2.65 Å as it was laid. Parting the film just behind that layer wasn't calculated.", "The film lies on a reconstruction that, when bare, is 0.17 J/m² above the other. The work to part assumes that the face has time to rebuild as it's bared, and would be 2.93 J/m² if it hadn't. A film that is laid cold may stay on the lower reconstruction, where it takes 2.66 J/m² to part.", "The face's reconstructions come from short searches, so the film or the bare face may prefer yet another.", "In every placing that PET-MAD tried, some atom left its layer, so this interface is not abrupt.", "To fit the cell, the film's area is changed by over 5%, and the work to part is that strained film's."], "why_null": "work_to_part_by_PET_MAD_J_per_m2 and given_back_as_sides_relax_J_per_m2 weren't calculated for the slabs that give the work to part. Values of work_of_adhesion_J_per_m2 and contact_angle_degrees that aren't known to be sound are left out."}, "run_times": ["search of a film's placings with PET-MAD (128 atoms): 143 s on 16 vCPUs (AMD EPYC).", "r²SCAN+rVV10 relaxation of a slab, 5 runs (56 to 128 atoms): 56 to 1,143 s each on 16 vCPUs (AMD EPYC, Intel Xeon).", "r²SCAN+rVV10 single point of a bare slab, 2 runs (72 atoms): 29 to 45 s each on 16 vCPUs (AMD EPYC, Intel Xeon).", "r²SCAN+rVV10 single point of a bare film in the DFT code, 2 runs (56 atoms): 36 to 69 s each on 16 vCPUs (Intel Xeon).", "r²SCAN+rVV10 single point of a joined cell, 2 runs (128 atoms): 277 to 555 s each on 16 vCPUs (Intel Xeon).", "search of a film's placings with PET-MAD (128 atoms): 237 s on 16 vCPUs (AMD EPYC).", "r²SCAN+rVV10 relaxation of a joined cell (128 atoms): 860 s on 16 vCPUs (Intel Xeon).", "r²SCAN+rVV10 relaxation of a bare slab, 2 runs (72 atoms): 122 to 503 s each on 16 vCPUs (Intel Xeon).", "r²SCAN+rVV10 relaxation of a bare film in the DFT code, 2 runs (56 atoms): 120 to 1,707 s each on 16 vCPUs (Intel Xeon)."]}